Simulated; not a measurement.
{"material": "amorphous Al₂Ti₂O₇ on GaN", "family": "amorphous insulators on GaN and silicon carbide", "design": {"channel": "GaN", "host": "Ti", "guest": "Al", "share": 0.5, "nitrogen": 0}, "what": "one periodic stack of amorphous Al₂Ti₂O₇ and GaN(0001), with two interfaces", "formula": "Al22Ga120Ti22H18N120O86", "method": "Quenched from the melt with the learned potential PET-MAD, and partly relaxed in r²SCAN with the channel's inner planes held. The barriers use this stack's line-up, HSE06 edges for the channel, and dielectric-dependent PBE0 edges for the vibrating glass. The channel is two mirrored halves, whose backs are capped with hydrogen and face each other across a gap.", "check_against_measurements": {"summary": "Barriers for holes were compared with 18 photoemission values from three groups, mostly of simple oxides on GaN. A change of insulator within one group's values was 0.63 eV off, against 1.03 eV for predicting no change, but among the metal oxides alone it was hardly better than predicting no change. Barriers for electrons failed the same check (1.6 eV off, no better than no change), and oxynitrides, the interface's own dipole and the other properties are unchecked.", "properties": {"barrier for holes": {"bar": "missed, with an error in a change of 0.63 eV, where 0.5 was allowed and predicting no change gives 1.03", "least_change_taken_as_resolved": "0.65 eV"}}, "failed": {"barrier for electrons": "an error in a change of 1.63 eV, against a bar of 0.50 and 1.60 for predicting no change"}}, "known_limit": "Against 12 measured cases on GaN and SiC, ten of this method's conduction edges were within about 0.8 eV, as often high as low. MgO's was about 3 eV too low, and that of an oxide of Al and Ti 1.5 eV too high. So a change in the barrier for electrons between insulators was no better than predicting none.", "caveats": ["By our own rule, a cell is partly crystallised if its cations' strongest Bragg peak is over half a perfect crystal's. Glassy ones have 0.15 to 0.4 of it, and some lie between.", "The hybrid's gaps of these glasses can miss those of real films by about 2 eV either way. Silica's is 9.9 eV against a measured 8.9 (Afanas'ev and Stesmans, 2000), and MgO's barriers on GaN are 2.3 eV for holes and 0.1 for electrons, against a measured 1.2 and 2.8 (Supardan and colleagues, 2019)."], "why_null": "On GaN, this method put the conduction edge about 3 eV too low for MgO, and 1.5 eV too high for an oxide of Al and Ti, so it gives no barrier for electrons for insulators like those.", "against_photoemission": "This very pair wasn't compared. In the check's Al₀.₆₄Ti₀.₃₆O₁.₆₈ on GaN, the insulator's conduction edge over the channel's valence edge is 1.55 eV above one group's measured value, and the barrier for holes is 0.66 eV above one group's measured value. This design may miss by another amount.", "quench_ps": 14.1, "partly_crystallised": false, "strongest_bragg_peak_of_the_cations": 0.192, "barriers_ev": {"electrons": null, "holes": 1.53}, "r2scan_gap_at_one_k_point_ev": 2.265, "largest_force_left_ev_angstrom": 0.064, "structure_from_learned_potential": {"lattice_angstrom": [[9.567, 5.524, 0.0], [-9.567, 5.524, 0.0], [0.0, 0.0, 45.607]], "sites_fractional": [["Ga", 0.0032, 0.4984, 0.6125], ["Ga", 0.1636, 0.8288, 0.6163], ["Ga", 0.9986, 0.9988, 0.6136], ["Ga", 0.1666, 0.3314, 0.6139], ["Ga", 0.3464, 0.6762, 0.6205], ["Ga", 0.3324, 0.1681, 0.6154], ["Ga", 0.5026, 0.5104, 0.6185], ["Ga", 0.6654, 0.8266, 0.6194], ["Ga", 0.5, 0.0005, 0.6132], ["Ga", 0.6662, 0.3324, 0.6134], ["Ga", 0.831, 0.661, 0.6163], ["Ga", 0.8313, 0.164, 0.611], ["N", 0.1721, 0.6682, 0.6021], ["N", 0.3295, 0.9988, 0.6021], ["N", 0.1659, 0.1654, 0.6004], ["N", 0.3306, 0.4997, 0.6024], ["N", 0.5056, 0.8369, 0.6017], ["N", 0.4986, 0.3366, 0.602], ["N", 0.6693, 0.6666, 0.6013], ["N", 0.8301, 0.9949, 0.6011], ["N", 0.6648, 0.167, 0.5991], ["N", 0.8357, 0.4973, 0.6005], ["N", 0.9978, 0.8295, 0.6017], ["N", 0.0018, 0.3308, 0.5996], ["Ga", 0.1692, 0.6678, 0.5591], ["Ga", 0.3323, 0.9997, 0.5587], ["Ga", 0.1667, 0.1668, 0.5579], ["Ga", 0.3339, 0.5012, 0.5594], ["Ga", 0.501, 0.8325, 0.5592], ["Ga", 0.4994, 0.3348, 0.559], ["Ga", 0.6667, 0.6668, 0.5591], ["Ga", 0.8318, 0.9974, 0.5584], ["Ga", 0.6659, 0.1668, 0.5572], ["Ga", 0.8336, 0.5001, 0.558], ["Ga", 0.9994, 0.8319, 0.5587], ["Ga", 0.001, 0.3334, 0.5573], ["N", 0.0, 0.5, 0.5442], ["N", 0.1667, 0.8333, 0.5442], ["N", 0.0, 0.0, 0.5442], ["N", 0.1667, 0.3333, 0.5442], ["N", 0.3333, 0.6667, 0.5442], ["N", 0.3333, 0.1667, 0.5442], ["N", 0.5, 0.5, 0.5442], ["N", 0.6667, 0.8333, 0.5442], ["N", 0.5, 0.0, 0.5442], ["N", 0.6667, 0.3333, 0.5442], ["N", 0.8333, 0.6667, 0.5442], ["N", 0.8333, 0.1667, 0.5442], ["Ga", 0.0, 0.5, 0.5013], ["Ga", 0.1667, 0.8333, 0.5013], ["Ga", 0.0, 0.0, 0.5013], ["Ga", 0.1667, 0.3333, 0.5013], ["Ga", 0.3333, 0.6667, 0.5013], ["Ga", 0.3333, 0.1667, 0.5013], ["Ga", 0.5, 0.5, 0.5013], ["Ga", 0.6667, 0.8333, 0.5013], ["Ga", 0.5, 0.0, 0.5013], ["Ga", 0.6667, 0.3333, 0.5013], ["Ga", 0.8333, 0.6667, 0.5013], ["Ga", 0.8333, 0.1667, 0.5013], ["N", 0.1667, 0.6667, 0.4873], ["N", 0.3333, 1.0, 0.4873], ["N", 0.1667, 0.1667, 0.4873], ["N", 0.3333, 0.5, 0.4873], ["N", 0.5, 0.8333, 0.4873], ["N", 0.5, 0.3333, 0.4873], ["N", 0.6667, 0.6667, 0.4873], ["N", 0.8333, 1.0, 0.4873], ["N", 0.6667, 0.1667, 0.4873], ["N", 0.8333, 0.5, 0.4873], ["N", 0.0, 0.8333, 0.4873], ["N", 1.0, 0.3333, 0.4873], ["Ga", 0.1667, 0.6667, 0.4444], ["Ga", 0.3333, 1.0, 0.4444], ["Ga", 0.1667, 0.1667, 0.4444], ["Ga", 0.3333, 0.5, 0.4444], ["Ga", 0.5, 0.8333, 0.4444], ["Ga", 0.5, 0.3333, 0.4444], ["Ga", 0.6667, 0.6667, 0.4444], ["Ga", 0.8333, 1.0, 0.4444], ["Ga", 0.6667, 0.1667, 0.4444], ["Ga", 0.8333, 0.5, 0.4444], ["Ga", 0.0, 0.8333, 0.4444], ["Ga", 1.0, 0.3333, 0.4444], ["N", 0.0, 0.5, 0.4303], ["N", 0.1667, 0.8333, 0.4303], ["N", 0.0, 0.0, 0.4303], ["N", 0.1667, 0.3333, 0.4303], ["N", 0.3333, 0.6667, 0.4303], ["N", 0.3333, 0.1667, 0.4303], ["N", 0.5, 0.5, 0.4303], ["N", 0.6667, 0.8333, 0.4303], ["N", 0.5, 0.0, 0.4303], ["N", 0.6667, 0.3333, 0.4303], ["N", 0.8333, 0.6667, 0.4303], ["N", 0.8333, 0.1667, 0.4303], ["Ga", 0.0, 0.5, 0.3874], ["Ga", 0.1667, 0.8333, 0.3874], ["Ga", 0.0, 0.0, 0.3874], ["Ga", 0.1667, 0.3333, 0.3874], ["Ga", 0.3333, 0.6667, 0.3874], ["Ga", 0.3333, 0.1667, 0.3874], ["Ga", 0.5, 0.5, 0.3874], ["Ga", 0.6667, 0.8333, 0.3874], ["Ga", 0.5, 0.0, 0.3874], ["Ga", 0.6667, 0.3333, 0.3874], ["Ga", 0.8333, 0.6667, 0.3874], ["Ga", 0.8333, 0.1667, 0.3874], ["N", 0.1667, 0.6667, 0.3734], ["N", 0.3333, 1.0, 0.3734], ["N", 0.1667, 0.1667, 0.3734], ["N", 0.3333, 0.5, 0.3734], ["N", 0.5, 0.8333, 0.3734], ["N", 0.5, 0.3333, 0.3734], ["N", 0.6667, 0.6667, 0.3734], ["N", 0.8333, 1.0, 0.3734], ["N", 0.6667, 0.1667, 0.3734], ["N", 0.8333, 0.5, 0.3734], ["N", 0.0, 0.8333, 0.3734], ["N", 1.0, 0.3333, 0.3734], ["H", 0.3333, 1.0, 0.351], ["H", 0.1667, 0.1667, 0.351], ["H", 0.3333, 0.5, 0.351], ["H", 0.5, 0.8333, 0.351], ["H", 0.6667, 0.6667, 0.351], ["H", 0.6667, 0.1667, 0.351], ["H", 0.8333, 0.5, 0.351], ["H", 0.0, 0.8333, 0.351], ["H", 1.0, 0.3333, 0.351], ["Ga", 0.9935, 0.4973, 0.0012], ["Ga", 0.1673, 0.8318, 0.0007], ["Ga", 0.9993, 0.9964, 0.9997], ["Ga", 0.1635, 0.3377, 0.0023], ["Ga", 0.327, 0.6654, 0.0002], ["Ga", 0.3272, 0.1667, 0.0006], ["Ga", 0.495, 0.4959, 0.001], ["Ga", 0.661, 0.8326, 0.9983], ["Ga", 0.5061, 0.0062, 0.9966], ["Ga", 0.6646, 0.3339, 0.9998], ["Ga", 0.8341, 0.6634, 0.9974], ["Ga", 0.8394, 0.1705, 0.0014], ["N", 0.1615, 0.6638, 0.0145], ["N", 0.3377, 0.0029, 0.0123], ["N", 0.1609, 0.1667, 0.0148], ["N", 0.3327, 0.5036, 0.0152], ["N", 0.497, 0.8363, 0.0129], ["N", 0.4965, 0.3298, 0.0144], ["N", 0.6655, 0.6667, 0.0113], ["N", 0.8306, 0.9953, 0.0132], ["N", 0.668, 0.1676, 0.0133], ["N", 0.8287, 0.4989, 0.0149], ["N", 0.9985, 0.829, 0.014], ["N", 0.9989, 0.3356, 0.0161], ["Ga", 0.1659, 0.6661, 0.0571], ["Ga", 0.335, 0.0006, 0.0562], ["Ga", 0.1657, 0.1663, 0.0572], ["Ga", 0.3335, 0.5009, 0.0575], ["Ga", 0.5, 0.8343, 0.0561], ["Ga", 0.4999, 0.3327, 0.057], ["Ga", 0.6676, 0.6673, 0.0558], ["Ga", 0.8331, 0.999, 0.0564], ["Ga", 0.6664, 0.1666, 0.0564], ["Ga", 0.8327, 0.5002, 0.057], ["Ga", 0.9994, 0.8321, 0.0566], ["Ga", 0.9999, 0.3338, 0.058], ["N", 0.0, 0.5, 0.071], ["N", 0.1667, 0.8333, 0.071], ["N", 0.0, 0.0, 0.071], ["N", 0.1667, 0.3333, 0.071], ["N", 0.3333, 0.6667, 0.071], ["N", 0.3333, 0.1667, 0.071], ["N", 0.5, 0.5, 0.071], ["N", 0.6667, 0.8333, 0.071], ["N", 0.5, 0.0, 0.071], ["N", 0.6667, 0.3333, 0.071], ["N", 0.8333, 0.6667, 0.071], ["N", 0.8333, 0.1667, 0.071], ["Ga", 0.0, 0.5, 0.1139], ["Ga", 0.1667, 0.8333, 0.1139], ["Ga", 0.0, 0.0, 0.1139], ["Ga", 0.1667, 0.3333, 0.1139], ["Ga", 0.3333, 0.6667, 0.1139], ["Ga", 0.3333, 0.1667, 0.1139], ["Ga", 0.5, 0.5, 0.1139], ["Ga", 0.6667, 0.8333, 0.1139], ["Ga", 0.5, 0.0, 0.1139], ["Ga", 0.6667, 0.3333, 0.1139], ["Ga", 0.8333, 0.6667, 0.1139], ["Ga", 0.8333, 0.1667, 0.1139], ["N", 0.1667, 0.6667, 0.1279], ["N", 0.3333, 1.0, 0.1279], ["N", 0.1667, 0.1667, 0.1279], ["N", 0.3333, 0.5, 0.1279], ["N", 0.5, 0.8333, 0.1279], ["N", 0.5, 0.3333, 0.1279], ["N", 0.6667, 0.6667, 0.1279], ["N", 0.8333, 1.0, 0.1279], ["N", 0.6667, 0.1667, 0.1279], ["N", 0.8333, 0.5, 0.1279], ["N", 0.0, 0.8333, 0.1279], ["N", 1.0, 0.3333, 0.1279], ["Ga", 0.1667, 0.6667, 0.1708], ["Ga", 0.3333, 1.0, 0.1708], ["Ga", 0.1667, 0.1667, 0.1708], ["Ga", 0.3333, 0.5, 0.1708], ["Ga", 0.5, 0.8333, 0.1708], ["Ga", 0.5, 0.3333, 0.1708], ["Ga", 0.6667, 0.6667, 0.1708], ["Ga", 0.8333, 1.0, 0.1708], ["Ga", 0.6667, 0.1667, 0.1708], ["Ga", 0.8333, 0.5, 0.1708], ["Ga", 0.0, 0.8333, 0.1708], ["Ga", 1.0, 0.3333, 0.1708], ["N", 0.0, 0.5, 0.1849], ["N", 0.1667, 0.8333, 0.1849], ["N", 0.0, 0.0, 0.1849], ["N", 0.1667, 0.3333, 0.1849], ["N", 0.3333, 0.6667, 0.1849], ["N", 0.3333, 0.1667, 0.1849], ["N", 0.5, 0.5, 0.1849], ["N", 0.6667, 0.8333, 0.1849], ["N", 0.5, 0.0, 0.1849], ["N", 0.6667, 0.3333, 0.1849], ["N", 0.8333, 0.6667, 0.1849], ["N", 0.8333, 0.1667, 0.1849], ["Ga", 0.0, 0.5, 0.2278], ["Ga", 0.1667, 0.8333, 0.2278], ["Ga", 0.0, 0.0, 0.2278], ["Ga", 0.1667, 0.3333, 0.2278], ["Ga", 0.3333, 0.6667, 0.2278], ["Ga", 0.3333, 0.1667, 0.2278], ["Ga", 0.5, 0.5, 0.2278], ["Ga", 0.6667, 0.8333, 0.2278], ["Ga", 0.5, 0.0, 0.2278], ["Ga", 0.6667, 0.3333, 0.2278], ["Ga", 0.8333, 0.6667, 0.2278], ["Ga", 0.8333, 0.1667, 0.2278], ["N", 0.1667, 0.6667, 0.2418], ["N", 0.3333, 1.0, 0.2418], ["N", 0.1667, 0.1667, 0.2418], ["N", 0.3333, 0.5, 0.2418], ["N", 0.5, 0.8333, 0.2418], ["N", 0.5, 0.3333, 0.2418], ["N", 0.6667, 0.6667, 0.2418], ["N", 0.8333, 1.0, 0.2418], ["N", 0.6667, 0.1667, 0.2418], ["N", 0.8333, 0.5, 0.2418], ["N", 0.0, 0.8333, 0.2418], ["N", 1.0, 0.3333, 0.2418], ["H", 0.3333, 1.0, 0.2642], ["H", 0.1667, 0.1667, 0.2642], ["H", 0.3333, 0.5, 0.2642], ["H", 0.5, 0.8333, 0.2642], ["H", 0.6667, 0.6667, 0.2642], ["H", 0.6667, 0.1667, 0.2642], ["H", 0.8333, 0.5, 0.2642], ["H", 0.0, 0.8333, 0.2642], ["H", 1.0, 0.3333, 0.2642], ["O", 0.3449, 0.6397, 0.7441], ["Al", 0.5367, 0.4101, 0.7914], ["Ti", 0.8852, 0.9482, 0.6839], ["O", 0.367, 0.583, 0.8011], ["O", 0.8862, 0.1275, 0.8011], ["O", 0.223, 0.7155, 0.7936], ["O", 0.118, 0.4625, 0.7019], ["O", 0.2587, 0.4707, 0.8692], ["O", 0.3186, 0.7523, 0.6575], ["O", 0.5622, 0.5405, 0.8671], ["O", 0.2521, 0.7691, 0.7111], ["O", 0.8625, 0.7138, 0.8655], ["O", 0.5863, 0.7874, 0.7816], ["O", 0.7625, 0.4705, 0.8968], ["O", 0.7499, 0.1797, 0.8496], ["O", 0.9979, 0.6884, 0.8103], ["O", 0.6663, 0.3491, 0.9595], ["O", 0.46, 0.6254, 0.9149], ["Al", 0.0215, 0.8187, 0.8827], ["O", 0.5062, 0.4404, 0.661], ["Al", 0.0106, 0.3527, 0.9385], ["O", 0.5236, 0.025, 0.6531], ["O", 0.7066, 0.7082, 0.7077], ["O", 0.8329, 0.1903, 0.6506], ["Ti", 0.1772, 0.7726, 0.8282], ["O", 0.1273, 0.5413, 0.9158], ["Al", 0.6769, 0.4656, 0.672], ["Ti", 0.4246, 0.8956, 0.685], ["Al", 0.3971, 0.1899, 0.8892], ["O", 0.6907, 0.3709, 0.8464], ["O", 0.8433, 0.2844, 0.7461], ["O", 0.7937, 0.6163, 0.6544], ["Ti", 0.0368, 0.6509, 0.7746], ["Ti", 0.7384, 0.6132, 0.7374], ["Al", 0.6961, 0.7176, 0.7941], ["O", 0.9023, 0.1106, 0.6992], ["Ti", 0.706, 0.982, 0.7866], ["Ti", 0.9821, 0.3289, 0.7749], ["O", 0.5544, 0.259, 0.7933], ["O", 0.3888, 0.8413, 0.9173], ["O", 0.9696, 0.1242, 0.8546], ["Al", 0.4666, 0.7537, 0.9373], ["O", 0.0135, 0.9613, 0.9606], ["O", 0.1808, 0.669, 0.8565], ["O", 0.0217, 0.9195, 0.703], ["Al", 0.8488, 0.4345, 0.723], ["O", 0.835, 0.3092, 0.6947], ["O", 0.9744, 0.593, 0.7034], ["Ti", 0.7182, 0.55, 0.8561], ["O", 0.8719, 0.3502, 0.8052], ["O", 0.3186, 0.9995, 0.7005], ["O", 0.8416, 0.6292, 0.958], ["O", 0.7276, 0.8559, 0.6599], ["Al", 0.2265, 0.0441, 0.8329], ["O", 0.749, 0.0142, 0.75], ["Al", 0.2522, 0.4841, 0.726], ["O", 0.0872, 0.7731, 0.9132], ["O", 0.0147, 0.0106, 0.6544], ["Ti", 0.6952, 0.2504, 0.8185], ["O", 0.3494, 0.3202, 0.7882], ["Ti", 0.2948, 0.32, 0.9446], ["Ti", 0.1682, 0.9847, 0.6779], ["Al", 0.2034, 0.7164, 0.9321], ["O", 0.11, 0.8305, 0.7568], ["O", 0.317, 0.9772, 0.8132], ["O", 0.4406, 0.4489, 0.9627], ["Ti", 0.9554, 0.0875, 0.8958], ["O", 0.3313, 0.1826, 0.8548], ["O", 0.7004, 0.4554, 0.7104], ["Al", 0.2572, 0.4114, 0.7941], ["O", 0.4097, 0.915, 0.7605], ["O", 0.1577, 0.3568, 0.9617], ["O", 0.7791, 0.8735, 0.8155], ["O", 0.1315, 0.825, 0.6577], ["Al", 0.1316, 0.517, 0.8774], ["O", 0.2978, 0.1628, 0.6562], ["Al", 0.7206, 0.0368, 0.944], ["O", 0.8655, 0.1716, 0.9616], ["Ti", 0.1273, 0.6465, 0.6845], ["O", 0.6021, 0.0643, 0.7989], ["O", 0.2789, 0.1622, 0.9606], ["O", 0.5908, 0.532, 0.761], ["Ti", 0.1333, 0.9463, 0.9368], ["O", 0.5539, 0.1711, 0.8951], ["O", 0.969, 0.4685, 0.9612], ["Al", 0.4416, 0.0618, 0.7841], ["O", 0.8443, 0.3128, 0.9179], ["Al", 0.4588, 0.0257, 0.9209], ["O", 0.7804, 0.0235, 0.9091], ["O", 0.3729, 0.3249, 0.9067], ["Al", 0.9352, 0.0228, 0.8225], ["O", 0.0609, 0.2471, 0.9139], ["O", 0.3179, 0.6826, 0.9604], ["O", 0.0304, 0.4868, 0.6529], ["Al", 0.28, 0.9178, 0.7372], ["O", 0.2654, 0.2362, 0.7109], ["O", 0.6558, 0.5597, 0.814], ["Ti", 0.3217, 0.3315, 0.6767], ["O", 0.6617, 0.3149, 0.6544], ["O", 0.0285, 0.9663, 0.9014], ["Al", 0.6796, 0.1762, 0.6698], ["Al", 0.7753, 0.1324, 0.7215], ["O", 0.5609, 0.0468, 0.9535], ["O", 0.9652, 0.3859, 0.8654], ["Al", 0.9434, 0.2668, 0.8364], ["Ti", 0.4078, 0.4961, 0.8878], ["O", 0.0717, 0.0697, 0.755], ["O", 0.1655, 0.3242, 0.6567], ["O", 0.0659, 0.5035, 0.7637], ["O", 0.3831, 0.5057, 0.6995], ["O", 0.1826, 0.3556, 0.7558], ["Ti", 0.3902, 0.7248, 0.7769], ["O", 0.3114, 0.048, 0.915], ["O", 0.8386, 0.773, 0.7674], ["O", 0.3318, 0.0938, 0.7566], ["O", 0.1917, 0.84, 0.9602], ["O", 0.4921, 0.6564, 0.6446], ["Ti", 0.551, 0.6803, 0.6838], ["Ti", 0.9941, 0.3283, 0.6737], ["Ti", 0.7636, 0.3074, 0.8832], ["O", 0.6153, 0.0749, 0.7025], ["O", 0.1416, 0.8914, 0.8544], ["O", 0.8611, 0.5478, 0.7541], ["O", 0.0972, 0.3458, 0.8117], ["O", 0.0737, 0.0018, 0.8093], ["Ti", 0.245, 0.2002, 0.7512], ["Al", 0.0167, 0.9096, 0.7725], ["O", 0.5125, 0.803, 0.6986], ["Ti", 0.8121, 0.4721, 0.9393], ["O", 0.6322, 0.8546, 0.9571]]}, "structure_after_r2scan": {"lattice_angstrom": [[9.567, 5.524, 0.0], [-9.567, 5.524, 0.0], [0.0, 0.0, 45.607]], "sites_fractional": [["Ga", 0.0059, 0.5003, 0.6124], ["Ga", 0.1659, 0.8305, 0.6161], ["Ga", 0.0, 0.9979, 0.6144], ["Ga", 0.1688, 0.3314, 0.6138], ["Ga", 0.3478, 0.6763, 0.6209], ["Ga", 0.334, 0.1682, 0.6154], ["Ga", 0.5032, 0.5103, 0.6184], ["Ga", 0.669, 0.8284, 0.6187], ["Ga", 0.5023, 0.0008, 0.6133], ["Ga", 0.6679, 0.3321, 0.6134], ["Ga", 0.8324, 0.6615, 0.6163], ["Ga", 0.8343, 0.1651, 0.611], ["N", 0.1744, 0.6695, 0.6021], ["N", 0.3325, 0.9999, 0.6021], ["N", 0.1667, 0.1646, 0.6007], ["N", 0.3319, 0.4998, 0.6022], ["N", 0.5071, 0.8365, 0.602], ["N", 0.5005, 0.3364, 0.6022], ["N", 0.6699, 0.6666, 0.6013], ["N", 0.8332, 0.9963, 0.6013], ["N", 0.6675, 0.1673, 0.5993], ["N", 0.8373, 0.4976, 0.6007], ["N", 0.9991, 0.8297, 0.6017], ["N", 0.0041, 0.3322, 0.5997], ["Ga", 0.1695, 0.6681, 0.5591], ["Ga", 0.3327, 0.9999, 0.5587], ["Ga", 0.1666, 0.1665, 0.5581], ["Ga", 0.3339, 0.5011, 0.5593], ["Ga", 0.5009, 0.8324, 0.5592], ["Ga", 0.4996, 0.3346, 0.559], ["Ga", 0.6667, 0.6667, 0.559], ["Ga", 0.8324, 0.9976, 0.5584], ["Ga", 0.6662, 0.1669, 0.5572], ["Ga", 0.8338, 0.5003, 0.5581], ["Ga", 0.9994, 0.8321, 0.5588], ["Ga", 0.0014, 0.3336, 0.5573], ["N", 0.0, 0.5, 0.5442], ["N", 0.1667, 0.8333, 0.5442], ["N", 0.0, 0.0, 0.5442], ["N", 0.1667, 0.3333, 0.5442], ["N", 0.3333, 0.6667, 0.5442], ["N", 0.3333, 0.1667, 0.5442], ["N", 0.5, 0.5, 0.5442], ["N", 0.6667, 0.8333, 0.5442], ["N", 0.5, 0.0, 0.5442], ["N", 0.6667, 0.3333, 0.5442], ["N", 0.8333, 0.6667, 0.5442], ["N", 0.8333, 0.1667, 0.5442], ["Ga", 0.0, 0.5, 0.5013], ["Ga", 0.1667, 0.8333, 0.5013], ["Ga", 0.0, 0.0, 0.5013], ["Ga", 0.1667, 0.3333, 0.5013], ["Ga", 0.3333, 0.6667, 0.5013], ["Ga", 0.3333, 0.1667, 0.5013], ["Ga", 0.5, 0.5, 0.5013], ["Ga", 0.6667, 0.8333, 0.5013], ["Ga", 0.5, 0.0, 0.5013], ["Ga", 0.6667, 0.3333, 0.5013], ["Ga", 0.8333, 0.6667, 0.5013], ["Ga", 0.8333, 0.1667, 0.5013], ["N", 0.1667, 0.6667, 0.4873], ["N", 0.3333, 1.0, 0.4873], ["N", 0.1667, 0.1667, 0.4873], ["N", 0.3333, 0.5, 0.4873], ["N", 0.5, 0.8333, 0.4873], ["N", 0.5, 0.3333, 0.4873], ["N", 0.6667, 0.6667, 0.4873], ["N", 0.8333, 1.0, 0.4873], ["N", 0.6667, 0.1667, 0.4873], ["N", 0.8333, 0.5, 0.4873], ["N", 0.0, 0.8333, 0.4873], ["N", 1.0, 0.3333, 0.4873], ["Ga", 0.1667, 0.6667, 0.4444], ["Ga", 0.3333, 1.0, 0.4444], ["Ga", 0.1667, 0.1667, 0.4444], ["Ga", 0.3333, 0.5, 0.4444], ["Ga", 0.5, 0.8333, 0.4444], ["Ga", 0.5, 0.3333, 0.4444], ["Ga", 0.6667, 0.6667, 0.4444], ["Ga", 0.8333, 1.0, 0.4444], ["Ga", 0.6667, 0.1667, 0.4444], ["Ga", 0.8333, 0.5, 0.4444], ["Ga", 0.0, 0.8333, 0.4444], ["Ga", 1.0, 0.3333, 0.4444], ["N", 0.0, 0.5, 0.4303], ["N", 0.1667, 0.8333, 0.4303], ["N", 0.0, 0.0, 0.4303], ["N", 0.1667, 0.3333, 0.4303], ["N", 0.3333, 0.6667, 0.4303], ["N", 0.3333, 0.1667, 0.4303], ["N", 0.5, 0.5, 0.4303], ["N", 0.6667, 0.8333, 0.4303], ["N", 0.5, 0.0, 0.4303], ["N", 0.6667, 0.3333, 0.4303], ["N", 0.8333, 0.6667, 0.4303], ["N", 0.8333, 0.1667, 0.4303], ["Ga", 0.0, 0.5, 0.3874], ["Ga", 0.1667, 0.8333, 0.3874], ["Ga", 0.0, 0.0, 0.3874], ["Ga", 0.1667, 0.3333, 0.3874], ["Ga", 0.3333, 0.6667, 0.3874], ["Ga", 0.3333, 0.1667, 0.3874], ["Ga", 0.5, 0.5, 0.3874], ["Ga", 0.6667, 0.8333, 0.3874], ["Ga", 0.5, 0.0, 0.3874], ["Ga", 0.6667, 0.3333, 0.3874], ["Ga", 0.8333, 0.6667, 0.3874], ["Ga", 0.8333, 0.1667, 0.3874], ["N", 0.1667, 0.6667, 0.3734], ["N", 0.3333, 1.0, 0.3734], ["N", 0.1667, 0.1667, 0.3734], ["N", 0.3333, 0.5, 0.3734], ["N", 0.5, 0.8333, 0.3734], ["N", 0.5, 0.3333, 0.3734], ["N", 0.6667, 0.6667, 0.3734], ["N", 0.8333, 1.0, 0.3734], ["N", 0.6667, 0.1667, 0.3734], ["N", 0.8333, 0.5, 0.3734], ["N", 0.0, 0.8333, 0.3734], ["N", 1.0, 0.3333, 0.3734], ["H", 0.3333, 1.0, 0.351], ["H", 0.1667, 0.1667, 0.351], ["H", 0.3333, 0.5, 0.351], ["H", 0.5, 0.8333, 0.351], ["H", 0.6667, 0.6667, 0.351], ["H", 0.6667, 0.1667, 0.351], ["H", 0.8333, 0.5, 0.351], ["H", 0.0, 0.8333, 0.351], ["H", 1.0, 0.3333, 0.351], ["Ga", 0.9942, 0.4986, 0.0011], ["Ga", 0.1676, 0.8334, 0.0006], ["Ga", 0.0001, 0.9981, 0.9997], ["Ga", 0.164, 0.3388, 0.0021], ["Ga", 0.3277, 0.6675, 0.0004], ["Ga", 0.3279, 0.1684, 0.0006], ["Ga", 0.4959, 0.4977, 0.0013], ["Ga", 0.6616, 0.8339, 0.9983], ["Ga", 0.5065, 0.0075, 0.9968], ["Ga", 0.6656, 0.3354, 0.9998], ["Ga", 0.8352, 0.6648, 0.9976], ["Ga", 0.8399, 0.1719, 0.0013], ["N", 0.1621, 0.6656, 0.0145], ["N", 0.338, 0.0043, 0.0124], ["N", 0.1619, 0.1684, 0.0147], ["N", 0.3331, 0.5049, 0.0151], ["N", 0.4979, 0.8377, 0.013], ["N", 0.4974, 0.3313, 0.0143], ["N", 0.6666, 0.6684, 0.0115], ["N", 0.8313, 0.9966, 0.0131], ["N", 0.6686, 0.1689, 0.0133], ["N", 0.8296, 0.5, 0.015], ["N", 0.9995, 0.8309, 0.014], ["N", 0.9998, 0.3369, 0.0159], ["Ga", 0.1658, 0.6662, 0.0571], ["Ga", 0.335, 0.0008, 0.0562], ["Ga", 0.1656, 0.1666, 0.0572], ["Ga", 0.3333, 0.5009, 0.0574], ["Ga", 0.4999, 0.8346, 0.0562], ["Ga", 0.5, 0.3328, 0.057], ["Ga", 0.6676, 0.6675, 0.0559], ["Ga", 0.8331, 0.999, 0.0564], ["Ga", 0.6664, 0.1668, 0.0564], ["Ga", 0.8328, 0.5003, 0.057], ["Ga", 0.9994, 0.8323, 0.0566], ["Ga", 1.0, 0.334, 0.0579], ["N", 0.0, 0.5, 0.071], ["N", 0.1667, 0.8333, 0.071], ["N", 0.0, 0.0, 0.071], ["N", 0.1667, 0.3333, 0.071], ["N", 0.3333, 0.6667, 0.071], ["N", 0.3333, 0.1667, 0.071], ["N", 0.5, 0.5, 0.071], ["N", 0.6667, 0.8333, 0.071], ["N", 0.5, 0.0, 0.071], ["N", 0.6667, 0.3333, 0.071], ["N", 0.8333, 0.6667, 0.071], ["N", 0.8333, 0.1667, 0.071], ["Ga", 0.0, 0.5, 0.1139], ["Ga", 0.1667, 0.8333, 0.1139], ["Ga", 0.0, 0.0, 0.1139], ["Ga", 0.1667, 0.3333, 0.1139], ["Ga", 0.3333, 0.6667, 0.1139], ["Ga", 0.3333, 0.1667, 0.1139], ["Ga", 0.5, 0.5, 0.1139], ["Ga", 0.6667, 0.8333, 0.1139], ["Ga", 0.5, 0.0, 0.1139], ["Ga", 0.6667, 0.3333, 0.1139], ["Ga", 0.8333, 0.6667, 0.1139], ["Ga", 0.8333, 0.1667, 0.1139], ["N", 0.1667, 0.6667, 0.1279], ["N", 0.3333, 1.0, 0.1279], ["N", 0.1667, 0.1667, 0.1279], ["N", 0.3333, 0.5, 0.1279], ["N", 0.5, 0.8333, 0.1279], ["N", 0.5, 0.3333, 0.1279], ["N", 0.6667, 0.6667, 0.1279], ["N", 0.8333, 1.0, 0.1279], ["N", 0.6667, 0.1667, 0.1279], ["N", 0.8333, 0.5, 0.1279], ["N", 0.0, 0.8333, 0.1279], ["N", 1.0, 0.3333, 0.1279], ["Ga", 0.1667, 0.6667, 0.1708], ["Ga", 0.3333, 1.0, 0.1708], ["Ga", 0.1667, 0.1667, 0.1708], ["Ga", 0.3333, 0.5, 0.1708], ["Ga", 0.5, 0.8333, 0.1708], ["Ga", 0.5, 0.3333, 0.1708], ["Ga", 0.6667, 0.6667, 0.1708], ["Ga", 0.8333, 1.0, 0.1708], ["Ga", 0.6667, 0.1667, 0.1708], ["Ga", 0.8333, 0.5, 0.1708], ["Ga", 0.0, 0.8333, 0.1708], ["Ga", 1.0, 0.3333, 0.1708], ["N", 0.0, 0.5, 0.1849], ["N", 0.1667, 0.8333, 0.1849], ["N", 0.0, 0.0, 0.1849], ["N", 0.1667, 0.3333, 0.1849], ["N", 0.3333, 0.6667, 0.1849], ["N", 0.3333, 0.1667, 0.1849], ["N", 0.5, 0.5, 0.1849], ["N", 0.6667, 0.8333, 0.1849], ["N", 0.5, 0.0, 0.1849], ["N", 0.6667, 0.3333, 0.1849], ["N", 0.8333, 0.6667, 0.1849], ["N", 0.8333, 0.1667, 0.1849], ["Ga", 0.0, 0.5, 0.2278], ["Ga", 0.1667, 0.8333, 0.2278], ["Ga", 0.0, 0.0, 0.2278], ["Ga", 0.1667, 0.3333, 0.2278], ["Ga", 0.3333, 0.6667, 0.2278], ["Ga", 0.3333, 0.1667, 0.2278], ["Ga", 0.5, 0.5, 0.2278], ["Ga", 0.6667, 0.8333, 0.2278], ["Ga", 0.5, 0.0, 0.2278], ["Ga", 0.6667, 0.3333, 0.2278], ["Ga", 0.8333, 0.6667, 0.2278], ["Ga", 0.8333, 0.1667, 0.2278], ["N", 0.1667, 0.6667, 0.2418], ["N", 0.3333, 1.0, 0.2418], ["N", 0.1667, 0.1667, 0.2418], ["N", 0.3333, 0.5, 0.2418], ["N", 0.5, 0.8333, 0.2418], ["N", 0.5, 0.3333, 0.2418], ["N", 0.6667, 0.6667, 0.2418], ["N", 0.8333, 1.0, 0.2418], ["N", 0.6667, 0.1667, 0.2418], ["N", 0.8333, 0.5, 0.2418], ["N", 0.0, 0.8333, 0.2418], ["N", 1.0, 0.3333, 0.2418], ["H", 0.3333, 1.0, 0.2642], ["H", 0.1667, 0.1667, 0.2642], ["H", 0.3333, 0.5, 0.2642], ["H", 0.5, 0.8333, 0.2642], ["H", 0.6667, 0.6667, 0.2642], ["H", 0.6667, 0.1667, 0.2642], ["H", 0.8333, 0.5, 0.2642], ["H", 0.0, 0.8333, 0.2642], ["H", 1.0, 0.3333, 0.2642], ["O", 0.3535, 0.6419, 0.745], ["Al", 0.5472, 0.4162, 0.7909], ["Ti", 0.8822, 0.9343, 0.6857], ["O", 0.3714, 0.5869, 0.8023], ["O", 0.8909, 0.1309, 0.8022], ["O", 0.2307, 0.7217, 0.7941], ["O", 0.1308, 0.4669, 0.702], ["O", 0.263, 0.4733, 0.8688], ["O", 0.3207, 0.7551, 0.6581], ["O", 0.5713, 0.5533, 0.8673], ["O", 0.2607, 0.7715, 0.7124], ["O", 0.8707, 0.7176, 0.8654], ["O", 0.5937, 0.7892, 0.7826], ["O", 0.7649, 0.4737, 0.8971], ["O", 0.7558, 0.1839, 0.8501], ["O", 0.0065, 0.6948, 0.8109], ["O", 0.6696, 0.3498, 0.9595], ["O", 0.4558, 0.6228, 0.9155], ["Al", 0.0281, 0.8249, 0.8826], ["O", 0.5114, 0.4372, 0.6608], ["Al", 0.016, 0.3596, 0.9381], ["O", 0.5325, 0.0271, 0.6532], ["O", 0.7264, 0.7271, 0.7079], ["O", 0.842, 0.1928, 0.651], ["Ti", 0.1853, 0.7791, 0.8287], ["O", 0.1319, 0.5448, 0.9158], ["Al", 0.6829, 0.4671, 0.6718], ["Ti", 0.4319, 0.9036, 0.6853], ["Al", 0.4032, 0.1947, 0.8895], ["O", 0.6969, 0.3754, 0.8467], ["O", 0.8518, 0.2886, 0.7464], ["O", 0.7965, 0.6199, 0.6546], ["Ti", 0.0456, 0.6573, 0.7751], ["Ti", 0.7513, 0.6219, 0.7369], ["Al", 0.7066, 0.722, 0.7943], ["O", 0.8964, 0.094, 0.7005], ["Ti", 0.7112, 0.9839, 0.788], ["Ti", 0.9903, 0.3336, 0.7753], ["O", 0.5646, 0.2647, 0.793], ["O", 0.3912, 0.8436, 0.9172], ["O", 0.9746, 0.1278, 0.8551], ["Al", 0.4669, 0.7549, 0.9374], ["O", 0.0174, 0.9658, 0.9607], ["O", 0.187, 0.6754, 0.8574], ["O", 0.0272, 0.9176, 0.7041], ["Al", 0.8579, 0.4388, 0.7228], ["O", 0.8448, 0.3098, 0.6953], ["O", 0.9839, 0.5942, 0.7029], ["Ti", 0.7243, 0.5548, 0.8565], ["O", 0.8792, 0.354, 0.8058], ["O", 0.3268, 0.0016, 0.7006], ["O", 0.8446, 0.6319, 0.9583], ["O", 0.7252, 0.8499, 0.6593], ["Al", 0.2359, 0.0513, 0.8329], ["O", 0.751, 0.0172, 0.7515], ["Al", 0.2655, 0.4879, 0.7261], ["O", 0.0917, 0.7777, 0.9131], ["O", 0.0132, 0.0035, 0.6553], ["Ti", 0.7014, 0.2545, 0.8187], ["O", 0.3601, 0.3269, 0.7882], ["Ti", 0.3013, 0.3263, 0.9447], ["Ti", 0.1696, 0.9857, 0.6778], ["Al", 0.2059, 0.72, 0.932], ["O", 0.12, 0.8369, 0.7573], ["O", 0.3258, 0.9835, 0.8136], ["O", 0.4471, 0.4551, 0.9627], ["Ti", 0.9567, 0.0902, 0.8961], ["O", 0.339, 0.1898, 0.8551], ["O", 0.7101, 0.462, 0.7103], ["Al", 0.2652, 0.4153, 0.7943], ["O", 0.4188, 0.92, 0.7609], ["O", 0.1608, 0.359, 0.9615], ["O", 0.7887, 0.8777, 0.8158], ["O", 0.1397, 0.8343, 0.6572], ["Al", 0.1379, 0.5215, 0.8774], ["O", 0.3, 0.1637, 0.6563], ["Al", 0.7219, 0.0378, 0.944], ["O", 0.8659, 0.1732, 0.9617], ["Ti", 0.1417, 0.6449, 0.6861], ["O", 0.608, 0.0676, 0.8004], ["O", 0.2832, 0.1674, 0.9606], ["O", 0.6036, 0.5392, 0.7606], ["Ti", 0.1372, 0.9513, 0.9369], ["O", 0.5586, 0.1745, 0.8954], ["O", 0.9722, 0.4721, 0.9612], ["Al", 0.4501, 0.066, 0.7844], ["O", 0.8509, 0.32, 0.9178], ["Al", 0.4623, 0.0282, 0.9207], ["O", 0.7811, 0.0262, 0.9091], ["O", 0.3776, 0.329, 0.9068], ["Al", 0.944, 0.0278, 0.8229], ["O", 0.0616, 0.2508, 0.9136], ["O", 0.319, 0.6852, 0.9605], ["O", 0.0379, 0.4892, 0.6529], ["Al", 0.2894, 0.9224, 0.7374], ["O", 0.2714, 0.2368, 0.7112], ["O", 0.6634, 0.5633, 0.8141], ["Ti", 0.3292, 0.3336, 0.6769], ["O", 0.6715, 0.3174, 0.6547], ["O", 0.0315, 0.9698, 0.9018], ["Al", 0.6887, 0.1785, 0.6702], ["Al", 0.781, 0.1325, 0.7221], ["O", 0.562, 0.0473, 0.9536], ["O", 0.9715, 0.3913, 0.8652], ["Al", 0.9494, 0.2704, 0.8364], ["Ti", 0.4126, 0.4992, 0.8874], ["O", 0.0802, 0.0763, 0.7552], ["O", 0.1707, 0.326, 0.6569], ["O", 0.0735, 0.5082, 0.7649], ["O", 0.3952, 0.5061, 0.7002], ["O", 0.1927, 0.3612, 0.756], ["Ti", 0.3977, 0.7278, 0.7777], ["O", 0.3157, 0.0517, 0.9149], ["O", 0.8493, 0.7782, 0.7679], ["O", 0.3409, 0.0988, 0.757], ["O", 0.1935, 0.843, 0.9602], ["O", 0.4861, 0.6489, 0.6456], ["Ti", 0.5614, 0.6892, 0.683], ["Ti", 0.0029, 0.3333, 0.6729], ["Ti", 0.7705, 0.3127, 0.883], ["O", 0.6215, 0.0783, 0.703], ["O", 0.1496, 0.8994, 0.8547], ["O", 0.8719, 0.5548, 0.7536], ["O", 0.1042, 0.3469, 0.8117], ["O", 0.083, 0.0083, 0.8094], ["Ti", 0.2544, 0.2048, 0.7514], ["Al", 0.0265, 0.9165, 0.7725], ["O", 0.5158, 0.8043, 0.6985], ["Ti", 0.8141, 0.475, 0.9393], ["O", 0.633, 0.8552, 0.9571]]}, "definitions": "The barrier for holes is the channel's valence edge less the insulator's, and that for electrons is the insulator's conduction edge less the channel's. By our own rule, the glass's valence edge passes over one filled level for every 20 anions, which in oxides usually puts it 0.2 to 0.7 eV under the highest, and with nitrogen can put it further. Its conduction edge passes over up to as many empty levels that are spread over fewer than ten atoms.", "run_times": ["r²SCAN and HSE06 on the channel's crystal (4 atoms): 11 s on 16 vCPUs (Intel Xeon).", "melt, quench and vibrations of the glass with PET-MAD, 6 runs (110 atoms): 818 to 1,363 s each on 4 vCPUs (Intel Xeon).", "r²SCAN relaxation of the glass in the DFT code, 6 runs (110 atoms): 114 to 442 s each on 16 vCPUs (AMD EPYC, Intel Xeon).", "levels of the glass in the DFT code, once with HSE06 and twice with dielectric-dependent PBE0, 6 runs (110 atoms): 258 to 387 s each on 16 vCPUs (AMD EPYC, Intel Xeon).", "melt and quench of the insulator on the channel with PET-MAD, 10 runs (298 atoms): 894 to 2,779 s each on 16 vCPUs (AMD EPYC, Intel Xeon).", "r²SCAN relaxation of the stack in the DFT code, 10 runs (388 atoms): 297 to 1,218 s each on 16 vCPUs (AMD EPYC, Intel Xeon)."]}